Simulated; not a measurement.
{"formula": "Nb4Zn", "space_group": "Fmmm", "property": "orbital make-up of the electronic states", "method": {"name": "r²SCAN, with Löwdin's projections of the states", "program": "our DFT code", "known_error": "In our tests on 61 crystals, our DFT code and VASP agreed within 0.05 eV on a centre and 1 point on a share nine times in ten, but another choice of orbitals often changes a share by 10 to 60% of itself, and typically moves a centre by 0.1 eV, or by 0.3 for an early metal's d and 0.7 for a metal's p."}, "notes": ["Our DFT code projects the states on free atoms' orbitals, made orthogonal by Löwdin's method, and our own script averages over energy, so counts and shares are approximate.", "A shell's centre is the mean energy of the middle 80% of its filled states, over all its element's atoms, and its marks are the means around their 10% and 90% points. Its count includes its share of the bonds, so a formally empty shell has one too.", "In our tests against measurement (in arXiv:1505.05245 and arXiv:2007.11150), r²SCAN put the d states of Zn and Cd 1.6 to 3.2 eV too high.", "Energies are from the Fermi level, and states are counted down to −17 eV. A shell may have gaps between its marks, so its centre is a mean and needn't be a level. Weight in a distant band can pull a mark far out, and the centre too.", "Densities of states are of both spins, and are converged to about 5%, except beside narrow peaks and in dips. Those at the Fermi level are averaged over about 0.1 eV, so beside a steep edge they take in its tail.", "The rest of the states lies in shells that aren't named, such as most elements' outer s, or in no orbital, as between the atoms. Most metals' empty p shells aren't projected on, so their neighbours' counts and shares take in part of that weight."], "values": {"filled_shells": {"Nb 4d": {"electrons_per_atom": 4.3, "centre_eV": -1.76, "lower_mark_eV": -3.4, "upper_mark_eV": -0.4}, "Zn 3d": {"electrons_per_atom": 9.9, "centre_eV": -7.34, "lower_mark_eV": -7.7, "upper_mark_eV": -7.0}}, "states_at_the_fermi_level_per_eV_per_atom": 0.82, "mean_states_per_eV_per_atom_in_ranges_from_the_fermi_level": {"−1.5 to 0 eV": 1.17, "−0.3 to 0 eV": 1.0, "0 to 0.3 eV": 0.82, "0 to 1.5 eV": 0.58}, "shares_at_the_fermi_level_percent": {"Nb 4d": 81, "the rest": 19}, "states_at_the_fermi_level_per_eV_per_atom_of_its_element": {"Nb 4d": 0.83, "Zn 3d": 0.017}}, "structure": {"cell": {"a": 3.403, "b": 4.366, "c": 23.286}, "sites": [["Nb", "8i", 0, 0, 0.1983], ["Nb", "8i", 0, 0, 0.4047], ["Zn", "4a", 0, 0, 0]], "relaxed_in": "r²SCAN", "starting_structure": "a calculated one, made by putting other elements into a structure from the Materials Project or the Crystallography Open Database and relaxing it with the learned potential PET-OMat"}, "ground_state": {"method": "r²SCAN", "program": "our DFT code", "energy_above_hull_meV_per_atom": 48, "magnetic_order": "none"}, "notes_on_the_results": {"notes": ["Within 1.5 eV of the Fermi level the density of states, per eV and atom and averaged over about 0.1 eV, is highest (1.40) at −1.25 eV. Within 1.5 eV of the Fermi level it is lowest (0.42) at +0.90 eV."]}, "run_times": {"this_property": ["Our DFT code, r²SCAN single point with density of states (5 atoms, 13×13×13 k-mesh, 25×25×25 k-mesh for the density of states): 29 s on 16 vCPUs (AMD EPYC)."]}}